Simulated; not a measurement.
{"formula": "Cu2Sb3", "space_group": "R-3c", "property": "Bader charges", "method": {"name": "r²SCAN, with Bader's analysis of the density", "program": "our DFT code", "known_error": "In our tests on over 100 crystals, our DFT code's and VASP's mean charges of an element differed by 0.01 e in the median, and by about 0.3 e at most, in perchlorates, where our DFT code's match a calculation with all the electrons."}, "notes": ["A Bader charge is not an oxidation state: in a salt it's usually smaller, and in an alloy it also counts how the atoms share the space.", "Our own script averages the atoms' charges, and gives any maximum of the density on a bond between two like atoms of a non-metal or metalloid to those atoms.", "Electrons between the atoms, as in an electride, count as an atom's unless the density has a maximum there.", "The values leave out spin–orbit coupling."], "structure": {"cell": {"a": 7.021, "c": 15.165}, "sites": [["Cu", "12c", 0, 0, 0.1653], ["Sb", "18e", 0.3428, 0, 0.25]], "relaxed_in": "r²SCAN", "starting_structure": "a calculated one from the Alexandria database"}, "values": {"mean_charges_e": {"Cu": -0.08, "Sb": 0.05}, "mean_basin_volumes_Å3": {"Cu": 14.0, "Sb": 26.6}}, "ground_state": {"method": "r²SCAN", "program": "our DFT code", "energy_above_hull_meV_per_atom": 108, "magnetic_order": "none"}, "run_times": {"this_property": ["Our DFT code, r²SCAN single point with Bader charges (10 atoms, 484 k-points): 47 s on 4 vCPUs (Intel Xeon)."]}}